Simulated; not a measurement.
{"formula": "Sr2Pd3GaSn4", "space_group": "P-4m2", "property": "Mössbauer parameters", "of": {"nucleus": "119Sn"}, "method": {"name": "r²SCAN", "program": "dft", "known_error": "In our tests its isomer shifts missed 27 measured ones by 0.12 mm/s on average, and its splittings were typically a quarter off, and too large for tin(II)."}, "notes": ["The parameters are for atoms at rest. Velocities are for the γ ray of 23.87 keV. The splitting has the sign of eQVzz, for the excited level's tabulated quadrupole moment Q of −132 mb (Stone, IAEA, INDC(NDS)-0833, 2021). A site's number counts its element's sites in the structure's order.", "The isomer shift is against CaSnO₃ or SnO₂, from the density at the nucleus by a straight line that is fitted to the measured shifts of 27 sites. How well it ranks similar crystals hasn't been tested.", "Spin–orbit coupling is left out, which can move the gradients at and beside Sn. In our tests it moved some heavy elements' by next to nothing, and Bi's in Bi₂Se₃ by over half."], "values": {"sites": {"Sn1": {"isomer_shift_mm_per_s": 1.85, "quadrupole_splitting_mm_per_s": 1.07, "Vzz_1e21_V_per_m2": -12.9, "asymmetry": 0, "Vzz_axis": "along c"}, "Sn2": {"isomer_shift_mm_per_s": 1.86, "quadrupole_splitting_mm_per_s": 0.91, "Vzz_1e21_V_per_m2": -10.9, "asymmetry": 0, "Vzz_axis": "along c"}, "Sn3": {"isomer_shift_mm_per_s": 1.9, "quadrupole_splitting_mm_per_s": -0.43, "Vzz_1e21_V_per_m2": 5.1, "asymmetry": 0.24, "Vzz_axis": "at right angles to c"}}, "mean_isomer_shift_mm_per_s": 1.88}, "structure": {"cell": {"a": 4.571, "c": 11.26}, "sites": [["Sr", "2g", 0, 0.5, 0.2487], ["Pd", "1a", 0, 0, 0], ["Pd", "2g", 0, 0.5, 0.6288], ["Ga", "1b", 0.5, 0.5, 0], ["Sn", "1c", 0.5, 0.5, 0.5], ["Sn", "1d", 0, 0, 0.5], ["Sn", "2g", 0, 0.5, 0.8646]], "relaxed_in": "r²SCAN", "starting_structure": "a calculated one from the Alexandria database"}, "ground_state": {"method": "r²SCAN", "program": "dft", "energy_above_hull_meV_per_atom": 35, "magnetic_order": "none"}, "notes_on_the_results": {"notes": ["By Löwdin's projections, Sn1's valence shell holds 1.36 s and 2.71 p electrons, of which the p orbital along the axis of Vzz holds 1.05 electrons, and the two across it 0.83 each on average; Sn2's valence shell holds 1.37 s and 2.72 p electrons, of which the p orbital along the axis of Vzz holds 1.03 electrons, and the two across it 0.84 each on average; Sn3's valence shell holds 1.29 s and 2.77 p electrons, of which the p orbital along the axis of Vzz holds 0.86 electrons, and the two across it 0.95 each on average. These counts move charge from anions to cations, so they compare only between sites with like neighbours, and to about 0.03 electron. In our tests such counts followed large changes of a gradient, but not always those of about 10%. In a few test crystals an s electron was worth about +3.6 mm/s of shift, and a p electron −0.4."]}, "run_times": {"this_property": ["r²SCAN single point with electric field gradients (10 atoms, 1,620 k-points): 30 s on 16 vCPUs (AMD EPYC).", "r²SCAN single point with electric field gradients (10 atoms, 784 k-points): 79 s on 4 vCPUs (AMD EPYC).", "r²SCAN single point (10 atoms, 384 k-points): 68 s on 4 vCPUs (AMD EPYC).", "Together these used 18 vCPU-minutes."]}}